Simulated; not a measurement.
{"material": "PdH on β-Ga₂O₃(001)", "family": "contacts to zinc oxide and gallium oxide", "design": {"semiconductor": "beta-Ga2O3", "face": "(001)", "contact": "PdH"}, "name": "PdH on β-Ga₂O₃(001)", "semiconductor": "beta-Ga2O3", "semiconductor_face": "(001)", "contact": "PdH", "contact_structure": "relaxed from COD 1539199", "contact_space_group": "Fm-3m", "spin": "none, so any magnetic order is left out", "terminating_element": null, "segregated_element": null, "method": "Periodic cells of alternating semiconductor and contact, each with two interfaces and its own orientation of the contact, which takes the strain. The learned potential PET-MAD chose each cell's endings and arrangement. The DFT code then relaxed all but the semiconductor's middle in r²SCAN (PAW, 480 eV). A barrier joins r²SCAN's Fermi level to the bulk's HSE06 band edges through the electrostatic potential in that middle. It and the interface energy are means of the cell's two interfaces. The interface energy is against the bulk semiconductor and the strained contact, whose strain energy is the learned potential's, at the chemical potentials given, which are in the middle of any range that is left free, and against the pure element for any added atoms. That with no reservoir has each cell at the potentials that favour it least, of those that the two crystals allow. A relaxation has settled once its forces are under 0.12 eV/Å and the next step promises under 0.03 eV, or once they are under 0.35 eV/Å and two steps have gained under 0.03 eV.", "check_against_measurements": {"summary": "This method failed its comparison with measurements on such contacts. Against published electron barriers of 28 contacts on ZnO and β-Ga₂O₃, it was 0.57 eV off (root mean square), and 0.28 eV too low on average. The difference between two contacts was 0.75 eV off, which is worse than the 0.25 eV of predicting none, as it makes barriers vary with the metal far more than measured ones do. Compounds and interface energies are unchecked. That comparison came before the search was made to favour stoichiometric faces, and a rerun of most of its cases was still worse than predicting none. The calculated gaps of ZnO and β-Ga₂O₃ are only 2.50 and 4.19 eV, against a measured 3.35 (as quoted in Allen's thesis, University of Canterbury, 2008) and 4.88 (as quoted by Mock et al., Physical Review B 96, 245205, 2017), so hole barriers are probably too low. So these values are this method's, and aren't known to be a real contact's.", "properties": {}}, "notes": ["every interface is clean and at 0 K; the search lets the outer 3 to 4 Å of each crystal mix, which for a reactive metal can take up most or all of the contact, as that may be only 11 Å thick", "the search is short and can miss the lowest arrangement, and the barriers have no image lowering or band bending", "the k-mesh is shifted to leave out the zone's centre, so states at a band's very edge aren't sampled; a negative barrier means that the Fermi level lies in the band, and its size is rough", "in choosing the cells, any more or less O than a stoichiometric face has was priced at whichever end of the semiconductor's range of chemical potentials favours it least"], "caution": "Some of these results are doubtful; see the notes after them.", "electron_barrier_eV": 0.73, "hole_barrier_eV": 3.46, "hse06_band_gap_eV": 4.19, "interface_energy_J_per_m2": 0.96, "interface_energy_with_no_reservoir_J_per_m2": 1.01, "values_are": "means over the cells", "cells_without_a_result": 1, "barrier_standard_error_eV": 0.16, "barrier_standard_error_is": "from the 0.27 eV by which such a contact's cells usually scatter", "chemical_potentials_against_the_elements_eV": {"Ga": -2.61, "O": -1.74, "Pd": -0.07, "H": -0.07}, "cells": [{"contact_face": "(311)", "contact_strains_percent": [6.3, -5.8], "area_angstrom2": 55.9, "formula": "H42Ga48O72Pd38", "electron_barrier_eV": 0.86, "hole_barrier_eV": 3.32, "interface_energy_J_per_m2": 1.04, "rough_electron_barriers_at_the_semiconductors_upper_and_lower_faces_from_the_field_in_its_middle_eV": [0.59, 1.14], "k_mesh": [4, 4, 1], "largest_force_eV_per_angstrom": 0.075, "relaxation_settled": true, "thickest_mixed_layer_angstrom": 0.0, "contact_atoms": 80, "contact_atoms_over_3.6_angstrom_from_the_semiconductors": 48, "structure_from_the_learned_potential": {"lattice_angstrom": [[-1.519, 6.128, 0.0], [-9.115, 0.0, 0.0], [0.026, 1.135, 36.074]], "species": ["H", "Pd", "Pd", "Pd", "Pd", "H", "H", "H", "H", "Pd", "Pd", "Pd", "Pd", "H", "H", "H", "H", "Pd", "Pd", "H", "H", "H", "Pd", "Pd", "H", "H", "O", "O", "O", "Ga", "Ga", "Ga", "O", "O", "O", "Ga", "Ga", "Ga", "O", "O", "O", "O", "O", "O", "Ga", "Ga", "Ga", "O", "O", "O", "Ga", "Ga", "Ga", "O", "O", "O", "O", "O", "O", "Ga", "Ga", "Ga", "O", "O", "O", "Ga", "Ga", "Ga", "O", "O", "O", "O", "O", "O", "Ga", "Ga", "Ga", "O", "O", "O", "Ga", "Ga", "Ga", "O", "O", "O", "O", "O", "O", "Ga", "Ga", "Ga", "O", "O", "O", "Ga", "Ga", "Ga", "O", "O", "O", "O", "O", "O", "Ga", "Ga", "Ga", "O", "O", "O", "Ga", "Ga", "Ga", "O", "O", "O", "O", "O", "O", "Ga", "Ga", "Ga", "O", "O", "O", "Ga", "Ga", "Ga", "O", "O", "O", "O", "O", "O", "Ga", "Ga", "Ga", "O", "O", "O", "Ga", "Ga", "Ga", "O", "O", "O", "H", "H", "H", "H", "Pd", "Pd", "H", "H", "H", "H", "Pd", "Pd", "Pd", "Pd", "H", "H", "H", "H", "Pd", "Pd", "Pd", "Pd", "H", "H", "H", "H", "Pd", "Pd", "Pd", "Pd", "H", "H", "H", "H", "Pd", "Pd", "Pd", "Pd", "H", "H", "H", "H", "Pd", "Pd", "Pd", "Pd", "H", "H", "H", "H", "Pd", "Pd", "Pd", "Pd"], "cartesian_positions_angstrom": [[-7.246, 3.82, -15.882], [-3.0, 2.675, -15.21], [-0.327, 1.204, -15.132], [-5.611, 4.191, -15.12], [-8.223, 5.7, -15.022], [-3.668, 4.386, -14.764], [-1.164, 2.732, -14.84], [-6.17, 6.1, -14.373], [-6.919, 1.239, -14.284], [-1.728, 4.896, -13.993], [-2.798, 0.161, -13.868], [-5.213, 1.54, -13.754], [-7.705, 2.882, -13.794], [-9.157, 5.275, -13.643], [-0.945, 0.466, -13.562], [-3.401, 1.788, -13.049], [-6.212, 3.224, -12.868], [-1.479, 2.273, -12.715], [-3.862, 3.665, -12.63], [-4.661, 5.213, -12.481], [-8.87, 2.845, -12.444], [-1.941, 3.961, -12.301], [-6.328, 4.693, -12.029], [-9.083, 4.438, -11.887], [-7.614, 0.862, -11.409], [-2.983, 5.741, -11.373], [-7.62, 0.171, -10.729], [-1.49, 0.295, -10.684], [-4.627, 0.183, -10.674], [-4.584, 3.37, -10.27], [-7.584, 3.445, -10.155], [-1.463, 3.292, -10.143], [-6.104, 2.368, -9.892], [-3.039, 2.383, -9.853], [-9.045, 2.331, -9.752], [-3.11, 0.453, -9.561], [-6.031, 0.49, -9.455], [-9.128, 0.467, -9.401], [-4.55, 4.688, -8.897], [-1.513, 4.693, -8.88], [-7.616, 4.719, -8.782], [-7.583, 0.615, -8.107], [-1.535, 0.612, -8.11], [-4.545, 0.631, -8.079], [-3.052, 4.838, -7.441], [-6.078, 4.855, -7.414], [-9.106, 4.839, -7.39], [-6.08, 2.943, -7.127], [-3.031, 2.943, -7.114], [-9.122, 2.935, -7.082], [-1.526, 1.939, -6.788], [-7.595, 1.957, -6.791], [-4.555, 1.973, -6.786], [-1.526, 5.208, -6.28], [-7.591, 5.222, -6.254], [-4.557, 5.193, -6.277], [-7.595, 1.478, -5.031], [-4.556, 1.486, -5.028], [-1.522, 1.468, -5.025], [-1.519, 4.751, -4.484], [-7.596, 4.751, -4.484], [-4.557, 4.751, -4.484], [-9.115, 3.757, -4.196], [-6.076, 3.757, -4.196], [-3.038, 3.757, -4.196], [-9.115, 1.848, -3.866], [-6.076, 1.848, -3.866], [-3.038, 1.848, -3.866], [-1.519, 6.085, -3.178], [-7.596, 6.085, -3.178], [-4.557, 6.085, -3.178], [-7.596, 2.013, -2.462], [-4.557, 2.013, -2.462], [-1.519, 2.013, -2.462], [-7.596, 0.123, -1.775], [-4.557, 0.123, -1.775], [-1.519, 0.123, -1.775], [-9.115, 4.341, -1.445], [-6.076, 4.341, -1.445], [-3.038, 4.341, -1.445], [-7.596, 3.348, -1.156], [-4.557, 3.348, -1.156], [-1.519, 3.348, -1.156], [-9.115, 0.476, -0.616], [-6.076, 0.476, -0.616], [-3.038, 0.476, -0.616], [-7.596, 2.88, 0.616], [-4.557, 2.88, 0.616], [-1.519, 2.88, 0.616], [-9.115, 0.008, 1.156], [-6.076, 0.008, 1.156], [-3.038, 0.008, 1.156], [-9.115, 5.143, 1.445], [-6.076, 5.143, 1.445], [-3.038, 5.143, 1.445], [-9.115, 3.233, 1.775], [-6.076, 3.233, 1.775], [-3.038, 3.233, 1.775], [-9.115, 1.343, 2.462], [-6.076, 1.343, 2.462], [-3.038, 1.343, 2.462], [-7.596, 3.399, 3.178], [-4.557, 3.399, 3.178], [-1.519, 3.399, 3.178], [-7.596, 1.509, 3.866], [-4.557, 1.509, 3.866], [-1.519, 1.509, 3.866], [-9.115, 5.727, 4.196], [-6.076, 5.727, 4.196], [-3.038, 5.727, 4.196], [-7.596, 4.734, 4.484], [-4.557, 4.734, 4.484], [-1.519, 4.734, 4.484], [-9.112, 1.875, 5.039], [-6.079, 1.882, 5.028], [-3.037, 1.886, 5.028], [-7.604, 4.291, 6.274], [-4.556, 4.282, 6.275], [-1.512, 4.301, 6.289], [-6.077, 1.386, 6.772], [-3.036, 1.399, 6.779], [-9.111, 1.394, 6.794], [-4.555, 0.418, 7.104], [-1.52, 0.427, 7.121], [-7.593, 0.43, 7.17], [-6.081, 4.641, 7.408], [-3.033, 4.659, 7.431], [-9.114, 4.655, 7.442], [-3.033, 2.743, 8.083], [-6.097, 2.716, 8.089], [-9.096, 2.732, 8.11], [-7.588, 4.771, 8.841], [-4.551, 4.767, 8.84], [-1.532, 4.802, 8.909], [-4.575, 2.848, 9.384], [-1.495, 2.896, 9.431], [-7.608, 2.838, 9.481], [-4.528, 0.975, 9.811], [-1.516, 1.039, 9.862], [-7.608, 0.944, 10.03], [-7.564, 6.089, 10.158], [-4.508, 6.068, 10.208], [-1.578, 6.094, 10.378], [-6.066, 3.236, 10.598], [-9.111, 3.322, 10.644], [-3.059, 3.14, 10.66], [-3.083, 2.428, 11.332], [-6.064, 2.834, 11.483], [-9.126, 2.896, 11.516], [-7.278, 5.529, 11.718], [-3.05, 4.857, 12.038], [-5.578, 5.953, 12.475], [-2.174, 0.157, 12.769], [-7.981, 1.892, 12.859], [-10.033, 5.077, 12.968], [-4.382, 1.739, 13.06], [-9.157, 0.664, 13.101], [-8.191, 5.305, 13.258], [-2.614, 1.966, 13.501], [-5.069, 3.459, 13.533], [-6.793, 4.05, 13.466], [-0.858, 2.371, 13.986], [-3.089, 3.696, 14.103], [-6.778, 0.922, 14.33], [-7.658, 2.662, 14.324], [-1.291, 4.156, 14.478], [-3.824, 5.611, 14.763], [-5.058, 1.032, 14.771], [-5.356, 2.784, 15.511], [-2.617, 1.062, 15.609], [-1.762, 6.021, 15.549], [-8.132, 4.607, 15.61], [-7.513, 0.12, 15.8], [-6.349, 4.647, 15.845], [-3.596, 3.127, 16.001], [-0.876, 1.648, 15.81], [-5.024, 0.212, 16.506], [-3.964, 4.887, 16.604], [-1.402, 3.548, 16.83], [-7.908, 2.032, 16.82], [-8.707, 3.718, 17.078], [-6.105, 2.182, 17.129], [-3.365, 0.594, 17.179], [-2.188, 5.236, 17.164], [-6.314, 3.752, 18.025], [-3.773, 2.565, 18.156], [-1.126, 1.062, 18.153], [-9.122, 5.689, 18.174], [-8.446, 1.208, 18.426], [-7.328, 5.789, 18.428], [-4.612, 4.225, 18.403], [-1.94, 2.702, 18.388], [-6.102, 1.291, 19.265], [-5.086, 6.164, 19.423], [-2.354, 4.656, 19.411], [-8.796, 2.996, 19.4], [-9.655, 4.804, 19.696], [-6.976, 3.229, 19.678], [-4.361, 1.718, 19.665], [-1.722, 0.214, 19.658]]}, "structure_relaxed_in_r2scan": {"lattice_angstrom": [[-1.519, 6.128, 0.0], [-9.115, 0.0, 0.0], [0.056, 1.11, 36.084]], "species": ["H", "Pd", "Pd", "Pd", "Pd", "H", "H", "H", "H", "Pd", "Pd", "Pd", "Pd", "H", "H", "H", "H", "Pd", "Pd", "H", "H", "H", "Pd", "Pd", "H", "H", "O", "O", "O", "Ga", "Ga", "Ga", "O", "O", "O", "Ga", "Ga", "Ga", "O", "O", "O", "O", "O", "O", "Ga", "Ga", "Ga", "O", "O", "O", "Ga", "Ga", "Ga", "O", "O", "O", "O", "O", "O", "Ga", "Ga", "Ga", "O", "O", "O", "Ga", "Ga", "Ga", "O", "O", "O", "O", "O", "O", "Ga", "Ga", "Ga", "O", "O", "O", "Ga", "Ga", "Ga", "O", "O", "O", "O", "O", "O", "Ga", "Ga", "Ga", "O", "O", "O", "Ga", "Ga", "Ga", "O", "O", "O", "O", "O", "O", "Ga", "Ga", "Ga", "O", "O", "O", "Ga", "Ga", "Ga", "O", "O", "O", "O", "O", "O", "Ga", "Ga", "Ga", "O", "O", "O", "Ga", "Ga", "Ga", "O", "O", "O", "O", "O", "O", "Ga", "Ga", "Ga", "O", "O", "O", "Ga", "Ga", "Ga", "O", "O", "O", "H", "H", "H", "H", "Pd", "Pd", "H", "H", "H", "H", "Pd", "Pd", "Pd", "Pd", "H", "H", "H", "H", "Pd", "Pd", "Pd", "Pd", "H", "H", "H", "H", "Pd", "Pd", "Pd", "Pd", "H", "H", "H", "H", "Pd", "Pd", "Pd", "Pd", "H", "H", "H", "H", "Pd", "Pd", "Pd", "Pd", "H", "H", "H", "H", "Pd", "Pd", "Pd", "Pd"], "cartesian_positions_angstrom": [[-7.264, 3.78, -15.675], [-2.997, 2.741, -15.188], [-0.354, 1.254, -15.284], [-5.542, 4.146, -15.192], [-8.218, 5.779, -14.889], [-3.63, 4.593, -14.734], [-1.143, 2.839, -14.859], [-6.236, 6.323, -14.493], [-6.878, 1.336, -14.265], [-1.724, 5.022, -14.021], [-2.813, 0.16, -13.941], [-5.185, 1.709, -13.702], [-7.75, 2.962, -13.956], [-9.247, 5.532, -13.555], [-0.979, 0.525, -13.605], [-3.243, 1.78, -13.17], [-6.213, 3.26, -13.025], [-1.382, 2.291, -12.895], [-3.716, 3.766, -12.58], [-4.644, 5.237, -12.5], [-8.8, 2.87, -12.51], [-1.892, 3.921, -12.074], [-6.279, 4.64, -12.045], [-9.058, 4.443, -11.921], [-7.622, 0.853, -11.399], [-3.014, 5.762, -11.378], [-7.624, 0.16, -10.722], [-1.504, 0.268, -10.645], [-4.626, 0.124, -10.664], [-4.59, 3.367, -10.283], [-7.598, 3.429, -10.173], [-1.488, 3.289, -10.17], [-6.109, 2.353, -9.886], [-3.056, 2.363, -9.84], [-9.07, 2.323, -9.76], [-3.119, 0.443, -9.559], [-6.035, 0.474, -9.466], [-9.134, 0.46, -9.399], [-4.559, 4.675, -8.863], [-1.514, 4.679, -8.865], [-7.622, 4.701, -8.778], [-7.591, 0.609, -8.102], [-1.53, 0.606, -8.092], [-4.556, 0.624, -8.076], [-3.057, 4.836, -7.446], [-6.077, 4.85, -7.425], [-9.11, 4.836, -7.402], [-6.082, 2.941, -7.101], [-3.033, 2.943, -7.085], [-9.122, 2.934, -7.063], [-1.526, 1.939, -6.789], [-7.597, 1.952, -6.796], [-4.556, 1.968, -6.792], [-1.526, 5.197, -6.272], [-7.593, 5.212, -6.249], [-4.56, 5.191, -6.266], [-7.595, 1.487, -5.022], [-4.557, 1.496, -5.02], [-1.522, 1.48, -5.016], [-1.519, 4.751, -4.484], [-7.596, 4.751, -4.484], [-4.557, 4.751, -4.484], [-9.115, 3.757, -4.196], [-6.076, 3.757, -4.196], [-3.038, 3.757, -4.196], [-9.115, 1.848, -3.866], [-6.076, 1.848, -3.866], [-3.038, 1.848, -3.866], [-1.519, 6.085, -3.178], [-7.596, 6.085, -3.178], [-4.557, 6.085, -3.178], [-7.596, 2.013, -2.462], [-4.557, 2.013, -2.462], [-1.519, 2.013, -2.462], [-7.596, 0.123, -1.775], [-4.557, 0.123, -1.775], [-1.519, 0.123, -1.775], [-9.115, 4.341, -1.445], [-6.076, 4.341, -1.445], [-3.038, 4.341, -1.445], [-7.596, 3.348, -1.156], [-4.557, 3.348, -1.156], [-1.519, 3.348, -1.156], [-9.115, 0.476, -0.616], [-6.076, 0.476, -0.616], [-3.038, 0.476, -0.616], [-7.596, 2.88, 0.616], [-4.557, 2.88, 0.616], [-1.519, 2.88, 0.616], [-9.115, 0.008, 1.156], [-6.076, 0.008, 1.156], [-3.038, 0.008, 1.156], [-9.115, 5.143, 1.445], [-6.076, 5.143, 1.445], [-3.038, 5.143, 1.445], [-9.115, 3.233, 1.775], [-6.076, 3.233, 1.775], [-3.038, 3.233, 1.775], [-9.115, 1.343, 2.462], [-6.076, 1.343, 2.462], [-3.038, 1.343, 2.462], [-7.596, 3.399, 3.178], [-4.557, 3.399, 3.178], [-1.519, 3.399, 3.178], [-7.596, 1.509, 3.866], [-4.557, 1.509, 3.866], [-1.519, 1.509, 3.866], [-9.115, 5.727, 4.196], [-6.076, 5.727, 4.196], [-3.038, 5.727, 4.196], [-7.596, 4.734, 4.484], [-4.557, 4.734, 4.484], [-1.519, 4.734, 4.484], [-9.113, 1.864, 5.028], [-6.079, 1.868, 5.02], [-3.038, 1.871, 5.02], [-7.604, 4.292, 6.267], [-4.562, 4.283, 6.266], [-1.513, 4.298, 6.276], [-6.079, 1.386, 6.778], [-3.041, 1.39, 6.783], [-9.117, 1.39, 6.793], [-4.56, 0.41, 7.081], [-1.522, 0.415, 7.089], [-7.597, 0.424, 7.133], [-6.084, 4.638, 7.425], [-3.038, 4.649, 7.432], [-9.115, 4.651, 7.446], [-3.04, 2.738, 8.073], [-6.1, 2.716, 8.087], [-9.103, 2.73, 8.098], [-7.602, 4.779, 8.835], [-4.553, 4.768, 8.831], [-1.532, 4.793, 8.876], [-4.569, 2.849, 9.402], [-1.508, 2.889, 9.428], [-7.613, 2.837, 9.473], [-4.538, 0.979, 9.8], [-1.537, 1.034, 9.826], [-7.631, 0.947, 9.99], [-7.582, 6.102, 10.186], [-4.525, 6.059, 10.243], [-1.598, 6.093, 10.353], [-6.074, 3.209, 10.576], [-9.116, 3.285, 10.637], [-3.052, 3.177, 10.654], [-3.064, 2.495, 11.36], [-6.047, 2.982, 11.521], [-9.13, 2.832, 11.497], [-7.157, 5.432, 11.673], [-2.974, 4.945, 12.094], [-5.574, 5.957, 12.487], [-2.293, 0.224, 12.851], [-7.92, 1.956, 13.086], [-10.211, 5.164, 12.87], [-4.486, 1.741, 13.172], [-9.179, 0.833, 13.218], [-8.321, 5.355, 13.009], [-2.687, 2.025, 13.51], [-5.153, 3.49, 13.669], [-6.939, 3.959, 13.43], [-0.915, 2.355, 13.83], [-3.341, 3.728, 13.803], [-6.557, 0.456, 14.225], [-7.784, 2.9, 14.495], [-1.305, 4.212, 14.448], [-3.859, 5.678, 14.804], [-5.006, 0.962, 14.809], [-5.35, 2.709, 15.518], [-2.657, 1.127, 15.685], [-1.604, 5.743, 15.447], [-7.932, 4.345, 15.674], [-7.545, 0.214, 15.725], [-6.26, 4.68, 16.073], [-3.565, 3.109, 16.009], [-0.94, 1.744, 15.911], [-5.155, 0.342, 16.612], [-3.97, 4.932, 16.442], [-1.317, 3.346, 16.688], [-7.804, 1.781, 16.64], [-8.732, 3.854, 17.181], [-6.028, 2.125, 17.137], [-3.354, 0.635, 17.296], [-2.196, 5.267, 17.121], [-6.284, 3.83, 17.974], [-3.674, 2.64, 17.846], [-1.029, 0.784, 17.967], [-9.03, 5.506, 18.091], [-8.407, 1.21, 18.338], [-7.291, 5.814, 18.594], [-4.548, 4.185, 18.446], [-1.945, 2.772, 18.45], [-6.087, 1.352, 19.315], [-5.089, 6.204, 19.382], [-2.329, 4.393, 19.282], [-8.676, 2.803, 19.268], [-9.696, 4.925, 19.747], [-6.904, 3.172, 19.623], [-4.337, 1.741, 19.783], [-1.68, 0.234, 19.615]]}}, {"contact_face": "(111)", "contact_strains_percent": [-0.4, -6.7], "area_angstrom2": 74.5, "formula": "H66Ga64O96Pd55", "electron_barrier_eV": 0.6, "hole_barrier_eV": 3.59, "interface_energy_J_per_m2": 0.83, "k_mesh": [4, 4, 1], "largest_force_eV_per_angstrom": 0.112, "relaxation_settled": true, "thickest_mixed_layer_angstrom": 0.0, "contact_atoms": 121, "contact_atoms_over_3.6_angstrom_from_the_semiconductors": 74, "structure_from_the_learned_potential": {"lattice_angstrom": [[4.557, 6.128, 0.0], [-7.596, 6.128, 0.0], [0.526, 0.124, 37.184]], "species": ["H", "H", "H", "H", "H", "H", "H", "Pd", "Pd", "Pd", "Pd", "Pd", "Pd", "H", "Pd", "Pd", "H", "H", "Pd", "Pd", "H", "H", "H", "H", "H", "H", "Pd", "H", "H", "H", "H", "H", "H", "O", "O", "O", "O", "Ga", "Ga", "Ga", "Ga", "O", "O", "O", "O", "Ga", "Ga", "Ga", "Ga", "O", "O", "O", "O", "O", "O", "O", "O", "Ga", "Ga", "Ga", "Ga", "O", "O", "O", "O", "Ga", "Ga", "Ga", "Ga", "O", "O", "O", "O", "O", "O", "O", "O", "Ga", "Ga", "Ga", "Ga", "O", "O", "O", "O", "Ga", "Ga", "Ga", "Ga", "O", "O", "O", "O", "O", "O", "O", "O", "Ga", "Ga", "Ga", "Ga", "O", "O", "O", "O", "Ga", "Ga", "Ga", "Ga", "O", "O", "O", "O", "O", "O", "O", "O", "Ga", "Ga", "Ga", "Ga", "O", "O", "O", "O", "Ga", "Ga", "Ga", "Ga", "O", "O", "O", "O", "O", "O", "O", "O", "Ga", "Ga", "Ga", "Ga", "O", "O", "O", "O", "Ga", "Ga", "Ga", "Ga", "O", "O", "O", "O", "O", "O", "O", "O", "Ga", "Ga", "Ga", "Ga", "O", "O", "O", "O", "Ga", "Ga", "Ga", "Ga", "O", "O", "O", "O", "O", "O", "O", "O", "Ga", "Ga", "Ga", "Ga", "O", "O", "O", "O", "Ga", "Ga", "Ga", "Ga", "O", "O", "O", "O", "H", "H", "H", "H", "H", "Pd", "H", "H", "H", "H", "H", "H", "H", "Pd", "H", "H", "Pd", "Pd", "Pd", "Pd", "Pd", "Pd", "Pd", "Pd", "Pd", "H", "H", "H", "H", "H", "H", "H", "H", "Pd", "Pd", "Pd", "Pd", "Pd", "Pd", "Pd", "Pd", "Pd", "Pd", "Pd", "H", "H", "H", "H", "H", "H", "H", "H", "H", "H", "H", "Pd", "Pd", "Pd", "Pd", "Pd", "Pd", "Pd", "Pd", "Pd", "Pd", "Pd", "H", "H", "H", "H", "H", "H", "H", "H", "H", "H", "H", "Pd", "Pd", "Pd", "Pd", "Pd", "Pd", "Pd", "Pd", "Pd", "Pd", "Pd"], "cartesian_positions_angstrom": [[-4.449, 4.843, -15.456], [-2.086, 9.32, -15.231], [0.954, 4.852, -15.012], [-0.082, 2.128, -14.643], [-5.097, 9.173, -14.321], [-2.652, 2.62, -14.294], [-2.676, 4.955, -14.269], [-1.205, 8.25, -13.942], [3.88, 5.82, -13.812], [-6.101, 7.651, -13.865], [1.328, 7.134, -13.809], [-1.084, 5.446, -13.798], [-3.69, 6.408, -13.832], [-6.604, 6.034, -13.621], [1.445, 4.318, -13.46], [-0.994, 2.769, -13.336], [-2.027, 6.846, -13.234], [3.018, 7.218, -13.076], [-3.642, 3.708, -12.971], [-3.722, 9.175, -13.132], [0.536, 5.738, -13.016], [0.28, 8.192, -12.821], [-4.585, 7.578, -12.859], [-4.5, 5.183, -12.767], [-1.912, 9.118, -12.593], [-3.433, 10.837, -12.498], [-1.627, 10.652, -12.002], [-1.51, 3.829, -11.818], [1.53, 3.995, -11.676], [3.011, 6.56, -11.473], [-3.045, 6.51, -11.496], [-0.007, 6.568, -11.463], [-6.09, 7.022, -11.396], [-6.079, 6.343, -10.7], [-0.0, 6.147, -10.592], [3.023, 6.194, -10.575], [-3.04, 6.147, -10.596], [-0.051, 9.556, -10.326], [-2.967, 9.519, -10.231], [-1.53, 3.391, -10.236], [1.537, 3.436, -10.176], [1.476, 8.522, -9.98], [-4.519, 8.523, -9.979], [0.013, 2.38, -9.951], [-1.498, 8.431, -9.87], [1.499, 6.64, -9.445], [-0.021, 0.511, -9.428], [-1.515, 6.576, -9.448], [-4.532, 6.629, -9.444], [-3.025, 10.836, -8.859], [-4.587, 4.699, -8.882], [-1.522, 4.668, -8.848], [1.53, 4.702, -8.808], [-6.07, 6.775, -8.128], [3.034, 6.774, -8.095], [0.004, 6.738, -8.086], [-3.045, 6.742, -8.094], [-1.517, 10.953, -7.446], [3.038, 4.84, -7.417], [-3.047, 4.822, -7.436], [0.004, 4.831, -7.41], [-4.553, 9.054, -7.15], [-3.046, 2.924, -7.149], [0.004, 2.926, -7.132], [-1.525, 9.055, -7.124], [-0.006, 8.084, -6.787], [-1.522, 1.972, -6.776], [-6.071, 8.087, -6.784], [-3.039, 8.081, -6.782], [-3.032, 11.33, -6.283], [-4.563, 5.189, -6.286], [1.524, 5.202, -6.265], [-1.526, 5.187, -6.279], [-0.001, 7.606, -5.031], [-1.519, 1.481, -5.028], [-3.04, 7.602, -5.029], [-6.075, 7.604, -5.032], [-3.038, 10.878, -4.484], [-4.557, 4.751, -4.484], [1.519, 4.751, -4.484], [-1.519, 4.751, -4.484], [0.0, 3.757, -4.196], [-4.557, 9.885, -4.196], [-3.038, 3.757, -4.196], [-1.519, 9.885, -4.196], [0.0, 1.848, -3.866], [-4.557, 7.976, -3.866], [1.519, 7.976, -3.866], [-1.519, 7.976, -3.866], [-3.038, 12.213, -3.178], [-4.557, 6.085, -3.178], [1.519, 6.085, -3.178], [-1.519, 6.085, -3.178], [0.0, 8.141, -2.462], [-1.519, 2.013, -2.462], [-3.038, 8.141, -2.462], [-6.076, 8.141, -2.462], [0.0, 6.251, -1.775], [3.038, 6.251, -1.775], [-3.038, 6.251, -1.775], [-6.076, 6.251, -1.775], [0.0, 4.341, -1.445], [3.038, 4.341, -1.445], [-3.038, 4.341, -1.445], [-1.519, 10.469, -1.445], [0.0, 9.476, -1.156], [-1.519, 3.348, -1.156], [-3.038, 9.476, -1.156], [1.519, 3.348, -1.156], [0.0, 0.476, -0.616], [-4.557, 6.604, -0.616], [1.519, 6.604, -0.616], [-1.519, 6.604, -0.616], [0.0, 9.008, 0.616], [-1.519, 2.88, 0.616], [-3.038, 9.008, 0.616], [1.519, 2.88, 0.616], [0.0, 0.008, 1.156], [-4.557, 6.136, 1.156], [1.519, 6.136, 1.156], [-1.519, 6.136, 1.156], [0.0, 5.143, 1.445], [3.038, 5.143, 1.445], [-3.038, 5.143, 1.445], [-6.076, 5.143, 1.445], [0.0, 3.233, 1.775], [-4.557, 9.361, 1.775], [-3.038, 3.233, 1.775], [-1.519, 9.361, 1.775], [0.0, 1.343, 2.462], [-4.557, 7.471, 2.462], [1.519, 7.471, 2.462], [-1.519, 7.471, 2.462], [0.0, 9.527, 3.178], [-1.519, 3.399, 3.178], [-3.038, 9.527, 3.178], [1.519, 3.399, 3.178], [0.0, 7.636, 3.866], [-1.519, 1.509, 3.866], [-3.038, 7.636, 3.866], [-6.076, 7.636, 3.866], [0.0, 5.727, 4.196], [3.038, 5.727, 4.196], [-3.038, 5.727, 4.196], [-6.076, 5.727, 4.196], [-4.557, 4.734, 4.484], [-1.519, 4.734, 4.484], [-3.038, 10.861, 4.484], [1.519, 4.734, 4.484], [0.003, 1.881, 5.026], [-4.558, 8.001, 5.037], [1.517, 8.011, 5.028], [-1.518, 8.009, 5.03], [-4.566, 4.309, 6.286], [-1.519, 4.286, 6.27], [-3.037, 10.416, 6.284], [1.526, 4.284, 6.276], [-1.514, 7.522, 6.779], [-0.001, 1.398, 6.777], [-4.56, 7.513, 6.789], [1.522, 7.532, 6.782], [3.038, 6.553, 7.11], [-3.034, 6.558, 7.138], [0.006, 6.556, 7.14], [-6.083, 6.558, 7.16], [0.006, 4.65, 7.411], [-3.04, 4.655, 7.423], [3.038, 4.653, 7.43], [-1.522, 10.782, 7.444], [0.017, 2.737, 8.082], [-3.056, 2.745, 8.084], [-1.517, 8.85, 8.101], [-4.559, 8.839, 8.12], [-1.516, 4.797, 8.814], [1.542, 4.786, 8.854], [-3.061, 10.906, 8.866], [-4.567, 4.799, 8.89], [-1.518, 2.908, 9.428], [-3.032, 8.966, 9.439], [1.512, 2.845, 9.441], [0.002, 8.988, 9.455], [3.039, 7.175, 9.831], [-3.035, 7.083, 9.959], [0.023, 7.092, 9.968], [-6.097, 7.085, 10.001], [1.561, 6.094, 10.222], [-1.506, 6.058, 10.214], [4.5, 6.095, 10.209], [-4.563, 6.05, 10.315], [0.015, 3.317, 10.574], [-1.534, 9.411, 10.592], [-3.038, 3.28, 10.596], [-4.554, 9.327, 10.677], [-4.537, 8.674, 11.402], [0.004, 2.938, 11.468], [-3.016, 2.83, 11.458], [-1.538, 8.988, 11.469], [-1.44, 5.384, 11.684], [2.856, 5.146, 12.108], [-3.043, 11.81, 11.933], [1.229, 4.746, 12.65], [2.374, 6.668, 12.712], [-3.66, 7.467, 12.663], [-3.445, 4.614, 12.607], [-5.491, 4.451, 12.722], [-0.411, 7.857, 12.77], [-4.554, 5.912, 12.813], [1.373, 2.213, 12.971], [-1.08, 3.318, 13.008], [0.559, 6.366, 13.19], [-1.901, 4.864, 13.348], [-6.999, 6.877, 13.554], [-2.396, 10.306, 13.676], [-2.029, 7.588, 13.487], [0.248, 9.308, 13.589], [-4.588, 8.629, 13.749], [-1.856, 1.931, 13.793], [0.518, 3.562, 13.794], [-3.845, 10.196, 14.779], [1.03, 8.105, 14.845], [-0.967, 0.782, 15.016], [-1.248, 6.384, 14.955], [-6.2, 5.87, 15.008], [-3.877, 7.503, 15.098], [1.209, 5.236, 15.22], [-3.72, 4.648, 15.083], [-5.282, 4.466, 15.978], [-2.754, 3.381, 16.029], [-0.302, 2.222, 16.168], [-3.037, 8.894, 16.097], [-0.543, 7.81, 15.87], [1.899, 6.667, 16.067], [-3.245, 11.68, 15.982], [-2.937, 6.126, 15.78], [-0.442, 5.018, 15.949], [2.062, 3.878, 16.094], [-5.445, 7.214, 16.03], [-4.665, 6.235, 17.456], [-2.081, 5.048, 17.49], [0.436, 3.957, 17.47], [-2.394, 10.606, 17.522], [0.138, 9.557, 17.413], [-1.824, 2.315, 17.355], [0.49, 1.221, 17.517], [-2.258, 7.87, 17.44], [0.219, 6.847, 17.364], [2.698, 5.65, 17.53], [-4.673, 8.986, 17.484], [-1.468, 9.256, 18.46], [1.004, 8.152, 18.434], [-1.092, 0.886, 18.581], [-3.833, 7.579, 18.476], [-1.338, 6.489, 18.339], [1.129, 5.342, 18.521], [-3.964, 10.374, 18.516], [-3.681, 4.83, 18.387], [-1.203, 3.697, 18.53], [1.279, 2.565, 18.553], [-6.198, 5.902, 18.473], [-5.505, 4.95, 20.002], [-2.853, 3.769, 19.904], [-0.454, 2.693, 20.02], [-3.21, 9.387, 20.061], [-0.706, 8.103, 19.854], [1.764, 7.18, 20.069], [-3.367, 12.113, 20.039], [-3.101, 6.664, 20.019], [-0.546, 5.437, 20.139], [1.868, 4.372, 19.962], [-5.58, 7.76, 20.062], [-2.32, 8.005, 20.972], [0.162, 6.91, 20.907], [2.645, 5.774, 21.044], [-4.717, 6.348, 20.932], [-2.199, 5.233, 20.928], [0.301, 4.087, 21.068], [-4.788, 9.147, 20.981], [0.049, 9.692, 20.891], [-2.05, 2.469, 21.001], [-7.2, 7.433, 21.007], [-2.455, 10.772, 21.043]]}, "structure_relaxed_in_r2scan": {"lattice_angstrom": [[4.557, 6.128, 0.0], [-7.596, 6.128, 0.0], [0.351, 0.202, 37.307]], "species": ["H", "H", "H", "H", "H", "H", "H", "Pd", "Pd", "Pd", "Pd", "Pd", "Pd", "H", "Pd", "Pd", "H", "H", "Pd", "Pd", "H", "H", "H", "H", "H", "H", "Pd", "H", "H", "H", "H", "H", "H", "O", "O", "O", "O", "Ga", "Ga", "Ga", "Ga", "O", "O", "O", "O", "Ga", "Ga", "Ga", "Ga", "O", "O", "O", "O", "O", "O", "O", "O", "Ga", "Ga", "Ga", "Ga", "O", "O", "O", "O", "Ga", "Ga", "Ga", "Ga", "O", "O", "O", "O", "O", "O", "O", "O", "Ga", "Ga", "Ga", "Ga", "O", "O", "O", "O", "Ga", "Ga", "Ga", "Ga", "O", "O", "O", "O", "O", "O", "O", "O", "Ga", "Ga", "Ga", "Ga", "O", "O", "O", "O", "Ga", "Ga", "Ga", "Ga", "O", "O", "O", "O", "O", "O", "O", "O", "Ga", "Ga", "Ga", "Ga", "O", "O", "O", "O", "Ga", "Ga", "Ga", "Ga", "O", "O", "O", "O", "O", "O", "O", "O", "Ga", "Ga", "Ga", "Ga", "O", "O", "O", "O", "Ga", "Ga", "Ga", "Ga", "O", "O", "O", "O", "O", "O", "O", "O", "Ga", "Ga", "Ga", "Ga", "O", "O", "O", "O", "Ga", "Ga", "Ga", "Ga", "O", "O", "O", "O", "O", "O", "O", "O", "Ga", "Ga", "Ga", "Ga", "O", "O", "O", "O", "Ga", "Ga", "Ga", "Ga", "O", "O", "O", "O", "H", "H", "H", "H", "H", "Pd", "H", "H", "H", "H", "H", "H", "H", "Pd", "H", "H", "Pd", "Pd", "Pd", "Pd", "Pd", "Pd", "Pd", "Pd", "Pd", "H", "H", "H", "H", "H", "H", "H", "H", "Pd", "Pd", "Pd", "Pd", "Pd", "Pd", "Pd", "Pd", "Pd", "Pd", "Pd", "H", "H", "H", "H", "H", "H", "H", "H", "H", "H", "H", "Pd", "Pd", "Pd", "Pd", "Pd", "Pd", "Pd", "Pd", "Pd", "Pd", "Pd", "H", "H", "H", "H", "H", "H", "H", "H", "H", "H", "H", "Pd", "Pd", "Pd", "Pd", "Pd", "Pd", "Pd", "Pd", "Pd", "Pd", "Pd"], "cartesian_positions_angstrom": [[-4.26, 4.884, -15.552], [-1.897, 9.329, -15.302], [1.118, 4.701, -15.104], [0.195, 2.331, -14.776], [-5.059, 9.128, -14.214], [-2.572, 2.553, -14.484], [-2.522, 5.078, -14.484], [-1.094, 8.337, -13.953], [3.906, 5.821, -13.767], [-6.029, 7.631, -13.778], [1.368, 7.157, -13.848], [-0.981, 5.514, -13.891], [-3.607, 6.357, -13.837], [-6.582, 6.05, -13.429], [1.481, 4.308, -13.463], [-1.002, 2.765, -13.559], [-1.95, 6.874, -13.329], [3.054, 7.245, -13.137], [-3.398, 3.734, -12.51], [-3.688, 9.129, -12.984], [0.612, 5.78, -13.032], [0.399, 8.286, -12.893], [-4.51, 7.493, -12.818], [-4.437, 5.096, -12.743], [-1.918, 9.107, -12.644], [-3.414, 10.807, -12.466], [-1.554, 10.676, -12.106], [-1.604, 3.761, -11.887], [1.472, 4.064, -11.655], [3.003, 6.434, -11.505], [-3.063, 6.518, -11.501], [-0.014, 6.49, -11.482], [-6.082, 7.023, -11.398], [-6.085, 6.374, -10.67], [-0.022, 6.164, -10.571], [3.01, 6.214, -10.56], [-3.05, 6.234, -10.571], [-0.044, 9.552, -10.306], [-2.994, 9.525, -10.307], [-1.594, 3.385, -10.227], [1.504, 3.443, -10.184], [1.461, 8.495, -9.828], [-4.554, 8.552, -9.916], [-0.029, 2.405, -9.937], [-1.514, 8.473, -9.84], [1.487, 6.626, -9.433], [-0.028, 0.522, -9.437], [-1.528, 6.615, -9.436], [-4.551, 6.661, -9.43], [-3.026, 10.843, -8.871], [-4.591, 4.723, -8.856], [-1.548, 4.684, -8.835], [1.508, 4.705, -8.787], [-6.088, 6.79, -8.109], [3.034, 6.768, -8.082], [-0.017, 6.742, -8.066], [-3.055, 6.76, -8.074], [-1.524, 10.967, -7.461], [3.038, 4.848, -7.43], [-3.058, 4.839, -7.439], [-0.009, 4.844, -7.412], [-4.56, 9.074, -7.103], [-3.05, 2.944, -7.083], [-0.007, 2.942, -7.103], [-1.525, 9.075, -7.086], [-0.011, 8.095, -6.784], [-1.529, 1.974, -6.778], [-6.08, 8.102, -6.781], [-3.042, 8.101, -6.78], [-3.037, 11.325, -6.274], [-4.572, 5.2, -6.27], [1.519, 5.204, -6.255], [-1.533, 5.193, -6.265], [-0.002, 7.616, -5.018], [-1.519, 1.489, -5.018], [-3.041, 7.618, -5.018], [-6.078, 7.62, -5.021], [-3.038, 10.878, -4.484], [-4.557, 4.751, -4.484], [1.519, 4.751, -4.484], [-1.519, 4.751, -4.484], [0.0, 3.757, -4.196], [-4.557, 9.885, -4.196], [-3.038, 3.757, -4.196], [-1.519, 9.885, -4.196], [0.0, 1.848, -3.866], [-4.557, 7.976, -3.866], [1.519, 7.976, -3.866], [-1.519, 7.976, -3.866], [-3.038, 12.213, -3.178], [-4.557, 6.085, -3.178], [1.519, 6.085, -3.178], [-1.519, 6.085, -3.178], [0.0, 8.141, -2.462], [-1.519, 2.013, -2.462], [-3.038, 8.141, -2.462], [-6.076, 8.141, -2.462], [0.0, 6.251, -1.775], [3.038, 6.251, -1.775], [-3.038, 6.251, -1.775], [-6.076, 6.251, -1.775], [0.0, 4.341, -1.445], [3.038, 4.341, -1.445], [-3.038, 4.341, -1.445], [-1.519, 10.469, -1.445], [0.0, 9.476, -1.156], [-1.519, 3.348, -1.156], [-3.038, 9.476, -1.156], [1.519, 3.348, -1.156], [0.0, 0.476, -0.616], [-4.557, 6.604, -0.616], [1.519, 6.604, -0.616], [-1.519, 6.604, -0.616], [0.0, 9.008, 0.616], [-1.519, 2.88, 0.616], [-3.038, 9.008, 0.616], [1.519, 2.88, 0.616], [0.0, 0.008, 1.156], [-4.557, 6.136, 1.156], [1.519, 6.136, 1.156], [-1.519, 6.136, 1.156], [0.0, 5.143, 1.445], [3.038, 5.143, 1.445], [-3.038, 5.143, 1.445], [-6.076, 5.143, 1.445], [0.0, 3.233, 1.775], [-4.557, 9.361, 1.775], [-3.038, 3.233, 1.775], [-1.519, 9.361, 1.775], [0.0, 1.343, 2.462], [-4.557, 7.471, 2.462], [1.519, 7.471, 2.462], [-1.519, 7.471, 2.462], [0.0, 9.527, 3.178], [-1.519, 3.399, 3.178], [-3.038, 9.527, 3.178], [1.519, 3.399, 3.178], [0.0, 7.636, 3.866], [-1.519, 1.509, 3.866], [-3.038, 7.636, 3.866], [-6.076, 7.636, 3.866], [0.0, 5.727, 4.196], [3.038, 5.727, 4.196], [-3.038, 5.727, 4.196], [-6.076, 5.727, 4.196], [-4.557, 4.734, 4.484], [-1.519, 4.734, 4.484], [-3.038, 10.861, 4.484], [1.519, 4.734, 4.484], [0.003, 1.863, 5.017], [-4.558, 7.985, 5.023], [1.518, 7.995, 5.017], [-1.517, 7.992, 5.019], [-4.561, 4.292, 6.272], [-1.515, 4.269, 6.254], [-3.032, 10.399, 6.265], [1.528, 4.267, 6.258], [-1.512, 7.501, 6.777], [0.001, 1.374, 6.776], [-4.557, 7.489, 6.782], [1.524, 7.512, 6.78], [3.04, 6.526, 7.066], [-3.031, 6.529, 7.09], [0.009, 6.531, 7.099], [-6.08, 6.529, 7.117], [0.011, 4.627, 7.416], [-3.036, 4.633, 7.432], [3.043, 4.625, 7.427], [-1.516, 10.756, 7.451], [0.026, 2.714, 8.07], [-3.047, 2.723, 8.074], [-1.509, 8.826, 8.088], [-4.554, 8.815, 8.096], [-1.506, 4.777, 8.786], [1.549, 4.766, 8.823], [-3.05, 10.88, 8.831], [-4.562, 4.777, 8.874], [-1.501, 2.877, 9.423], [-3.032, 8.936, 9.433], [1.524, 2.819, 9.437], [0.011, 8.964, 9.455], [3.063, 7.14, 9.785], [-3.023, 7.054, 9.891], [0.042, 7.071, 9.932], [-6.09, 7.059, 9.955], [1.583, 6.077, 10.22], [-1.492, 6.043, 10.211], [4.516, 6.064, 10.207], [-4.551, 6.044, 10.332], [0.024, 3.283, 10.551], [-1.531, 9.365, 10.569], [-3.017, 3.246, 10.566], [-4.554, 9.308, 10.636], [-4.546, 8.748, 11.436], [0.041, 3.054, 11.494], [-3.0, 2.933, 11.486], [-1.55, 9.016, 11.479], [-1.434, 5.359, 11.648], [2.764, 5.196, 12.189], [-3.089, 11.572, 11.768], [1.128, 4.856, 12.617], [2.315, 6.727, 12.81], [-3.648, 7.501, 12.651], [-3.405, 4.59, 12.658], [-5.465, 4.459, 12.751], [-0.408, 7.861, 12.768], [-4.513, 5.923, 12.811], [1.375, 2.269, 12.999], [-1.01, 3.388, 13.098], [0.562, 6.438, 13.504], [-1.862, 4.89, 13.397], [-6.882, 6.966, 13.837], [-2.398, 10.37, 13.735], [-2.01, 7.637, 13.466], [0.257, 9.341, 13.545], [-4.566, 8.576, 13.801], [-1.777, 1.975, 13.85], [0.593, 3.63, 13.807], [-3.854, 10.041, 14.706], [1.07, 8.04, 14.535], [-0.717, 0.873, 15.008], [-1.177, 6.381, 14.906], [-6.329, 5.617, 14.918], [-3.814, 7.58, 15.156], [1.201, 5.259, 15.238], [-3.725, 4.652, 15.137], [-5.272, 4.494, 16.016], [-2.757, 3.404, 16.042], [-0.28, 2.248, 16.286], [-3.007, 8.937, 16.133], [-0.527, 7.832, 15.847], [1.915, 6.701, 16.23], [-3.203, 11.725, 16.207], [-2.918, 6.152, 15.745], [-0.448, 5.032, 16.003], [2.066, 3.924, 16.209], [-5.382, 7.254, 16.251], [-4.714, 6.265, 17.662], [-1.974, 5.093, 17.451], [0.41, 3.759, 17.097], [-2.372, 10.485, 17.339], [0.27, 9.635, 17.357], [-2.057, 2.048, 17.22], [0.448, 1.172, 17.62], [-2.3, 7.961, 17.541], [0.183, 6.962, 17.4], [2.85, 5.418, 17.239], [-4.721, 8.626, 17.174], [-1.502, 9.338, 18.489], [0.975, 8.235, 18.488], [-1.114, 0.951, 18.748], [-3.847, 7.673, 18.629], [-1.359, 6.571, 18.337], [1.072, 5.421, 18.697], [-3.996, 10.435, 18.72], [-3.69, 4.916, 18.383], [-1.233, 3.785, 18.588], [1.246, 2.613, 18.753], [-6.226, 5.951, 18.657], [-5.609, 5.063, 20.224], [-2.839, 3.852, 19.846], [-0.544, 2.492, 19.697], [-3.344, 9.477, 20.245], [-0.711, 8.261, 19.966], [1.694, 7.177, 20.142], [-3.422, 12.166, 20.173], [-3.137, 6.762, 20.125], [-0.29, 5.43, 19.957], [2.005, 4.142, 19.559], [-5.688, 7.876, 20.259], [-2.374, 8.108, 21.062], [0.088, 6.979, 20.965], [2.576, 5.869, 21.206], [-4.778, 6.465, 21.074], [-2.263, 5.316, 20.967], [0.194, 4.164, 21.2], [-4.873, 9.256, 21.232], [-0.014, 9.792, 20.888], [-2.114, 2.555, 21.024], [-7.292, 7.511, 21.199], [-2.53, 10.858, 21.226]]}}, {"contact_face": "(311)", "contact_strains_percent": [6.3, -5.8], "area_angstrom2": 55.9, "formula": "H40Ga48O72Pd36", "electron_barrier_eV": 0.72, "hole_barrier_eV": 3.47, "interface_energy_J_per_m2": 1.01, "rough_electron_barriers_at_the_semiconductors_upper_and_lower_faces_from_the_field_in_its_middle_eV": [0.46, 0.98], "k_mesh": [4, 4, 1], "largest_force_eV_per_angstrom": 0.081, "relaxation_settled": true, "thickest_mixed_layer_angstrom": 0.0, "contact_atoms": 76, "contact_atoms_over_3.6_angstrom_from_the_semiconductors": 45, "structure_from_the_learned_potential": {"lattice_angstrom": [[-1.519, 6.128, 0.0], [-9.115, 0.0, 0.0], [1.342, -0.526, 35.434]], "species": ["Pd", "Pd", "Pd", "Pd", "H", "H", "Pd", "H", "Pd", "Pd", "Pd", "H", "H", "H", "Pd", "Pd", "Pd", "Pd", "H", "H", "H", "Pd", "H", "H", "O", "O", "O", "Ga", "Ga", "Ga", "O", "O", "O", "Ga", "Ga", "Ga", "O", "O", "O", "O", "O", "O", "Ga", "Ga", "Ga", "O", "O", "O", "Ga", "Ga", "Ga", "O", "O", "O", "O", "O", "O", "Ga", "Ga", "Ga", "O", "O", "O", "Ga", "Ga", "Ga", "O", "O", "O", "O", "O", "O", "Ga", "Ga", "Ga", "O", "O", "O", "Ga", "Ga", "Ga", "O", "O", "O", "O", "O", "O", "Ga", "Ga", "Ga", "O", "O", "O", "Ga", "Ga", "Ga", "O", "O", "O", "O", "O", "O", "Ga", "Ga", "Ga", "O", "O", "O", "Ga", "Ga", "Ga", "O", "O", "O", "O", "O", "O", "Ga", "Ga", "Ga", "O", "O", "O", "Ga", "Ga", "Ga", "O", "O", "O", "O", "O", "O", "Ga", "Ga", "Ga", "O", "O", "O", "Ga", "Ga", "Ga", "O", "O", "O", "H", "H", "H", "H", "H", "H", "Pd", "Pd", "Pd", "H", "H", "H", "H", "H", "Pd", "H", "Pd", "Pd", "Pd", "H", "Pd", "Pd", "Pd", "Pd", "H", "H", "H", "H", "Pd", "Pd", "Pd", "Pd", "H", "H", "H", "H", "Pd", "Pd", "Pd", "Pd", "H", "H", "H", "H", "Pd", "Pd", "Pd", "Pd", "H", "H", "H", "H"], "cartesian_positions_angstrom": [[-5.803, 2.002, -15.318], [-8.549, 3.628, -15.448], [-2.051, 5.107, -15.364], [-3.139, 0.541, -15.375], [-1.204, 3.478, -15.128], [-4.279, 4.611, -14.217], [-6.172, 4.609, -14.412], [-7.975, 1.605, -14.286], [-3.356, 2.955, -14.063], [-8.806, 6.063, -14.08], [-0.693, 1.486, -14.082], [-3.219, 0.967, -13.474], [-1.534, 5.825, -13.721], [-7.219, 5.639, -13.325], [-4.924, 1.045, -12.872], [-7.522, 2.632, -12.891], [-3.701, 5.474, -12.897], [-1.122, 4.012, -12.688], [-9.301, 2.532, -12.61], [-2.834, 3.947, -12.484], [-5.757, 2.996, -12.428], [-5.978, 4.511, -11.728], [-7.582, 0.488, -11.496], [-1.48, 1.047, -11.292], [-1.532, 0.246, -10.747], [-4.541, 0.194, -10.667], [-7.616, 0.028, -10.636], [-1.499, 3.475, -10.317], [-7.543, 3.335, -10.221], [-4.65, 3.34, -10.09], [-3.05, 2.442, -10.031], [-9.117, 2.393, -9.91], [-6.104, 2.266, -9.675], [-6.047, 0.388, -9.485], [-3.074, 0.526, -9.484], [-9.107, 0.507, -9.431], [-1.559, 4.718, -8.902], [-7.606, 4.664, -8.83], [-4.531, 4.717, -8.82], [-1.537, 0.654, -8.142], [-7.618, 0.596, -8.087], [-4.535, 0.615, -8.074], [-3.046, 4.84, -7.439], [-9.112, 4.832, -7.421], [-6.071, 4.852, -7.39], [-3.048, 2.926, -7.164], [-9.112, 2.929, -7.135], [-6.074, 2.954, -7.056], [-7.591, 1.95, -6.793], [-1.525, 1.967, -6.798], [-4.561, 1.954, -6.774], [-1.529, 5.18, -6.287], [-7.601, 5.217, -6.265], [-4.543, 5.217, -6.262], [-7.6, 1.474, -5.029], [-4.554, 1.471, -5.02], [-1.52, 1.485, -5.039], [-1.519, 4.751, -4.484], [-7.596, 4.751, -4.484], [-4.557, 4.751, -4.484], [-9.115, 3.757, -4.196], [-6.076, 3.757, -4.196], [-3.038, 3.757, -4.196], [-9.115, 1.848, -3.866], [-6.076, 1.848, -3.866], [-3.038, 1.848, -3.866], [-1.519, 6.085, -3.178], [-7.596, 6.085, -3.178], [-4.557, 6.085, -3.178], [-7.596, 2.013, -2.462], [-4.557, 2.013, -2.462], [-1.519, 2.013, -2.462], [-7.596, 0.123, -1.775], [-4.557, 0.123, -1.775], [-1.519, 0.123, -1.775], [-9.115, 4.341, -1.445], [-6.076, 4.341, -1.445], [-3.038, 4.341, -1.445], [-7.596, 3.348, -1.156], [-4.557, 3.348, -1.156], [-1.519, 3.348, -1.156], [-9.115, 0.476, -0.616], [-6.076, 0.476, -0.616], [-3.038, 0.476, -0.616], [-7.596, 2.88, 0.616], [-4.557, 2.88, 0.616], [-1.519, 2.88, 0.616], [-9.115, 0.008, 1.156], [-6.076, 0.008, 1.156], [-3.038, 0.008, 1.156], [-9.115, 5.143, 1.445], [-6.076, 5.143, 1.445], [-3.038, 5.143, 1.445], [-9.115, 3.233, 1.775], [-6.076, 3.233, 1.775], [-3.038, 3.233, 1.775], [-9.115, 1.343, 2.462], [-6.076, 1.343, 2.462], [-3.038, 1.343, 2.462], [-7.596, 3.399, 3.178], [-4.557, 3.399, 3.178], [-1.519, 3.399, 3.178], [-7.596, 1.509, 3.866], [-4.557, 1.509, 3.866], [-1.519, 1.509, 3.866], [-9.115, 5.727, 4.196], [-6.076, 5.727, 4.196], [-3.038, 5.727, 4.196], [-7.596, 4.734, 4.484], [-4.557, 4.734, 4.484], [-1.519, 4.734, 4.484], [-9.115, 1.885, 5.03], [-6.075, 1.879, 5.035], [-3.038, 1.881, 5.036], [-7.594, 4.287, 6.276], [-4.557, 4.281, 6.275], [-1.523, 4.282, 6.278], [-9.114, 1.4, 6.781], [-6.073, 1.394, 6.789], [-3.035, 1.401, 6.791], [-7.597, 0.422, 7.123], [-1.516, 0.424, 7.136], [-4.552, 0.424, 7.139], [-9.113, 4.646, 7.412], [-3.044, 4.644, 7.419], [-6.074, 4.646, 7.419], [-9.118, 2.735, 8.1], [-6.07, 2.736, 8.101], [-3.043, 2.725, 8.125], [-1.527, 4.79, 8.855], [-7.596, 4.786, 8.858], [-4.545, 4.774, 8.856], [-7.585, 2.883, 9.442], [-1.518, 2.893, 9.45], [-4.567, 2.862, 9.47], [-7.581, 1.001, 9.858], [-1.536, 1.011, 9.893], [-4.585, 0.982, 9.914], [-1.517, 6.14, 10.158], [-4.581, 6.107, 10.186], [-7.611, 6.076, 10.249], [-9.096, 3.272, 10.652], [-6.079, 3.275, 10.655], [-3.037, 3.084, 10.724], [-3.076, 3.864, 11.298], [-9.124, 2.691, 11.437], [-6.072, 2.775, 11.486], [-1.803, 5.252, 11.632], [-4.597, 5.463, 11.677], [-5.755, 0.386, 12.274], [-7.858, 4.965, 12.428], [-8.72, 0.273, 12.652], [-2.219, 1.55, 12.687], [-7.745, 1.788, 12.985], [-1.4, 2.943, 13.238], [-3.873, 1.434, 13.408], [-6.47, 4.304, 13.43], [-9.476, 4.675, 13.498], [-5.045, 5.414, 13.482], [-1.758, 0.011, 13.526], [-6.23, 1.266, 13.753], [-8.89, 2.81, 13.914], [-2.424, 4.297, 13.853], [-4.154, 3.786, 14.018], [-3.886, 2.228, 14.913], [-6.513, 3.672, 15.066], [-9.152, 5.316, 15.095], [-1.164, 0.682, 15.119], [-8.262, 3.749, 15.712], [-1.807, 5.363, 15.745], [-3.397, 0.246, 15.941], [-6.078, 1.727, 15.681], [-5.163, 0.127, 16.155], [-7.804, 1.623, 16.388], [-1.476, 3.202, 16.331], [-4.162, 4.715, 16.255], [-8.953, 5.925, 17.186], [-1.098, 1.453, 16.869], [-3.142, 2.871, 16.923], [-5.843, 4.408, 16.884], [-5.422, 2.578, 17.58], [-8.151, 4.195, 17.482], [-1.682, 5.693, 17.561], [-2.807, 1.095, 17.522], [-7.707, 2.162, 18.272], [-1.315, 3.907, 18.314], [-3.902, 5.388, 18.456], [-5.063, 0.884, 18.438], [-5.781, 5.183, 18.668], [-6.833, 0.517, 18.825], [-9.519, 2.084, 18.762], [-3.094, 3.616, 18.775], [-7.474, 4.795, 19.4], [-9.133, 0.266, 19.744], [-2.693, 1.672, 19.91], [-4.894, 3.126, 19.357]]}, "structure_relaxed_in_r2scan": {"lattice_angstrom": [[-1.519, 6.128, 0.0], [-9.115, 0.0, 0.0], [1.266, -0.58, 35.474]], "species": ["Pd", "Pd", "Pd", "Pd", "H", "H", "Pd", "H", "Pd", "Pd", "Pd", "H", "H", "H", "Pd", "Pd", "Pd", "Pd", "H", "H", "H", "Pd", "H", "H", "O", "O", "O", "Ga", "Ga", "Ga", "O", "O", "O", "Ga", "Ga", "Ga", "O", "O", "O", "O", "O", "O", "Ga", "Ga", "Ga", "O", "O", "O", "Ga", "Ga", "Ga", "O", "O", "O", "O", "O", "O", "Ga", "Ga", "Ga", "O", "O", "O", "Ga", "Ga", "Ga", "O", "O", "O", "O", "O", "O", "Ga", "Ga", "Ga", "O", "O", "O", "Ga", "Ga", "Ga", "O", "O", "O", "O", "O", "O", "Ga", "Ga", "Ga", "O", "O", "O", "Ga", "Ga", "Ga", "O", "O", "O", "O", "O", "O", "Ga", "Ga", "Ga", "O", "O", "O", "Ga", "Ga", "Ga", "O", "O", "O", "O", "O", "O", "Ga", "Ga", "Ga", "O", "O", "O", "Ga", "Ga", "Ga", "O", "O", "O", "O", "O", "O", "Ga", "Ga", "Ga", "O", "O", "O", "Ga", "Ga", "Ga", "O", "O", "O", "H", "H", "H", "H", "H", "H", "Pd", "Pd", "Pd", "H", "H", "H", "H", "H", "Pd", "H", "Pd", "Pd", "Pd", "H", "Pd", "Pd", "Pd", "Pd", "H", "H", "H", "H", "Pd", "Pd", "Pd", "Pd", "H", "H", "H", "H", "Pd", "Pd", "Pd", "Pd", "H", "H", "H", "H", "Pd", "Pd", "Pd", "Pd", "H", "H", "H", "H"], "cartesian_positions_angstrom": [[-5.79, 2.026, -15.256], [-8.541, 3.703, -15.375], [-2.018, 5.108, -15.312], [-3.146, 0.565, -15.465], [-1.176, 3.49, -15.089], [-4.289, 4.602, -14.276], [-6.185, 4.699, -14.424], [-7.982, 1.698, -14.315], [-3.346, 2.965, -14.054], [-8.822, 6.137, -14.042], [-0.714, 1.532, -14.109], [-3.165, 0.96, -13.525], [-1.516, 5.906, -13.712], [-7.189, 5.756, -13.403], [-4.877, 1.083, -12.828], [-7.588, 2.71, -12.854], [-3.718, 5.511, -12.977], [-1.121, 4.015, -12.684], [-9.321, 2.516, -12.579], [-2.853, 3.964, -12.499], [-5.783, 2.984, -12.452], [-5.927, 4.497, -11.742], [-7.583, 0.446, -11.509], [-1.478, 0.997, -11.315], [-1.527, 0.235, -10.714], [-4.538, 0.19, -10.67], [-7.613, 0.044, -10.621], [-1.494, 3.462, -10.306], [-7.541, 3.336, -10.25], [-4.645, 3.326, -10.086], [-3.04, 2.433, -9.997], [-9.118, 2.392, -9.881], [-6.103, 2.267, -9.65], [-6.042, 0.391, -9.489], [-3.072, 0.52, -9.488], [-9.107, 0.511, -9.433], [-1.554, 4.717, -8.882], [-7.599, 4.666, -8.818], [-4.532, 4.713, -8.808], [-1.533, 0.652, -8.123], [-7.625, 0.6, -8.076], [-4.529, 0.619, -8.069], [-3.045, 4.852, -7.441], [-9.111, 4.84, -7.43], [-6.072, 4.856, -7.401], [-3.048, 2.938, -7.128], [-9.113, 2.941, -7.1], [-6.073, 2.961, -7.028], [-7.591, 1.956, -6.797], [-1.525, 1.972, -6.798], [-4.561, 1.958, -6.778], [-1.528, 5.18, -6.275], [-7.6, 5.218, -6.256], [-4.546, 5.215, -6.253], [-7.599, 1.488, -5.021], [-4.554, 1.486, -5.012], [-1.52, 1.498, -5.028], [-1.519, 4.751, -4.484], [-7.596, 4.751, -4.484], [-4.557, 4.751, -4.484], [-9.115, 3.757, -4.196], [-6.076, 3.757, -4.196], [-3.038, 3.757, -4.196], [-9.115, 1.848, -3.866], [-6.076, 1.848, -3.866], [-3.038, 1.848, -3.866], [-1.519, 6.085, -3.178], [-7.596, 6.085, -3.178], [-4.557, 6.085, -3.178], [-7.596, 2.013, -2.462], [-4.557, 2.013, -2.462], [-1.519, 2.013, -2.462], [-7.596, 0.123, -1.775], [-4.557, 0.123, -1.775], [-1.519, 0.123, -1.775], [-9.115, 4.341, -1.445], [-6.076, 4.341, -1.445], [-3.038, 4.341, -1.445], [-7.596, 3.348, -1.156], [-4.557, 3.348, -1.156], [-1.519, 3.348, -1.156], [-9.115, 0.476, -0.616], [-6.076, 0.476, -0.616], [-3.038, 0.476, -0.616], [-7.596, 2.88, 0.616], [-4.557, 2.88, 0.616], [-1.519, 2.88, 0.616], [-9.115, 0.008, 1.156], [-6.076, 0.008, 1.156], [-3.038, 0.008, 1.156], [-9.115, 5.143, 1.445], [-6.076, 5.143, 1.445], [-3.038, 5.143, 1.445], [-9.115, 3.233, 1.775], [-6.076, 3.233, 1.775], [-3.038, 3.233, 1.775], [-9.115, 1.343, 2.462], [-6.076, 1.343, 2.462], [-3.038, 1.343, 2.462], [-7.596, 3.399, 3.178], [-4.557, 3.399, 3.178], [-1.519, 3.399, 3.178], [-7.596, 1.509, 3.866], [-4.557, 1.509, 3.866], [-1.519, 1.509, 3.866], [-9.115, 5.727, 4.196], [-6.076, 5.727, 4.196], [-3.038, 5.727, 4.196], [-7.596, 4.734, 4.484], [-4.557, 4.734, 4.484], [-1.519, 4.734, 4.484], [-9.113, 1.873, 5.017], [-6.075, 1.866, 5.028], [-3.039, 1.874, 5.022], [-7.586, 4.295, 6.269], [-4.555, 4.29, 6.271], [-1.515, 4.28, 6.264], [-9.11, 1.398, 6.779], [-6.07, 1.394, 6.796], [-3.032, 1.402, 6.784], [-7.592, 0.416, 7.086], [-1.515, 0.415, 7.073], [-4.547, 0.421, 7.104], [-9.103, 4.647, 7.424], [-3.033, 4.645, 7.422], [-6.073, 4.65, 7.437], [-9.1, 2.74, 8.074], [-6.059, 2.741, 8.094], [-3.04, 2.729, 8.104], [-1.512, 4.796, 8.824], [-7.582, 4.784, 8.856], [-4.54, 4.786, 8.851], [-7.572, 2.875, 9.449], [-1.499, 2.895, 9.427], [-4.564, 2.855, 9.462], [-7.542, 0.994, 9.822], [-1.493, 1.008, 9.764], [-4.591, 0.972, 9.865], [-1.484, 6.15, 10.175], [-4.553, 6.156, 10.154], [-7.599, 6.052, 10.32], [-9.1, 3.252, 10.602], [-6.058, 3.276, 10.648], [-3.029, 3.082, 10.66], [-3.04, 3.707, 11.403], [-9.112, 2.821, 11.477], [-6.058, 2.833, 11.512], [-1.761, 5.185, 11.595], [-4.473, 5.762, 11.752], [-5.754, 0.444, 12.343], [-7.723, 5.005, 12.582], [-8.677, 0.153, 12.656], [-2.255, 1.262, 12.534], [-7.788, 1.783, 12.926], [-1.502, 2.573, 13.332], [-3.8, 1.186, 13.448], [-6.335, 4.377, 13.565], [-9.562, 4.449, 13.57], [-4.899, 5.322, 13.841], [-1.389, -0.002, 13.49], [-6.333, 1.323, 13.806], [-8.908, 2.731, 13.906], [-2.311, 4.088, 13.768], [-4.087, 3.745, 13.828], [-3.905, 2.159, 14.857], [-6.575, 3.7, 15.22], [-9.171, 5.264, 15.137], [-1.134, 0.524, 15.141], [-8.307, 3.666, 15.797], [-1.809, 5.226, 15.759], [-3.691, 0.623, 15.806], [-5.971, 1.753, 15.583], [-5.303, 0.168, 16.243], [-7.871, 1.599, 16.417], [-1.452, 3.144, 16.307], [-4.059, 4.553, 16.453], [-8.989, 6.079, 17.28], [-1.14, 1.484, 17.02], [-3.205, 2.913, 16.572], [-5.779, 4.273, 16.856], [-5.534, 2.562, 17.739], [-8.214, 4.183, 17.571], [-1.703, 5.619, 17.646], [-2.853, 1.06, 17.432], [-7.885, 2.414, 18.021], [-1.341, 3.944, 18.472], [-3.931, 5.58, 18.294], [-5.187, 0.888, 18.54], [-5.84, 5.224, 18.675], [-6.938, 0.496, 18.94], [-9.568, 2.049, 18.789], [-3.077, 3.473, 18.892], [-7.424, 4.689, 19.303], [-9.231, 0.378, 19.699], [-2.792, 1.815, 19.849], [-4.888, 3.061, 19.387]]}}], "notes_on_the_results": {"notes": ["the search could add or remove atoms at the chemical potentials given, as if from a reservoir, and the interface energy includes what that gained; had the two crystals been their only source, with pure elements left over, the same cells would give 1.01 J/m², or less if those elements reacted in turn", "the valence edge is the highest level on the k-mesh, without spin–orbit coupling, so the gap and the hole barrier may be a little over this method's converged values"]}, "run_times": ["structure search with the learned potential PET-MAD, 8 runs (196 to 287 atoms): 717 to 1,940 s each on 16 vCPUs (AMD EPYC, Intel Xeon).", "r²SCAN relaxation, 4 runs (196 to 281 atoms): 485 to 1,013 s each on 16 vCPUs (AMD EPYC, Intel Xeon).", "r²SCAN single point, 2 runs (196 to 200 atoms): 261 to 325 s each on 16 vCPUs (AMD EPYC, Intel Xeon).", "r²SCAN single point (281 atoms): 272 s on 60 vCPUs (AMD EPYC).", "r²SCAN single point, with no result as it stopped with an error, 2 runs: 1,923 to 2,302 s each on 16 vCPUs (AMD EPYC, Intel Xeon)."]}